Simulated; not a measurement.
{"formula": "BaSr3F8", "space_group": "Pm-3m", "property": "electronic permittivity and Born charges", "method": {"name": "HSE06 perturbation theory, with the ions held, on the structure from r²SCAN", "program": "dft", "known_error": "In our tests of HSE06 on 19 crystals without moments, the electronic permittivity was typically 2% from the measured one, and at worst 35% too low."}, "notes": ["The indices and the reflectance, at normal incidence, hold well below the gap and above the vibrations, and the polarisability is by Clausius and Mossotti's relation.", "Tensors have x along a and y in the plane of a and b, and a Born tensor is that of the atom at its site's listed position, with a row for each direction of the field.", "The structure's stability wasn't tested in HSE06.", "The remaining notes are on the crystal's structure and ground state.", "The gap of a halide in r²SCAN is typically 25 to 35% too narrow, by our tests."], "values": {"electronic_permittivity": 2.13, "refractive_index": 1.46, "principal_refractive_indices": [1.461, 1.461, 1.461], "birefringence": 0.0, "reflectance_below_the_gap": 0.035, "electronic_polarisability_Å3_per_formula_unit": 13.4, "electronic_permittivity_tensor": [[2.13, 0, 0], [0, 2.13, 0], [0, 0, 2.13]], "born_charges_e": [{"site": "Ba", "mean": 2.54}, {"site": "Sr", "mean": 2.41}, {"site": "F", "mean": -1.22, "tensor": [[-1.22, -0.03, -0.03], [-0.03, -1.22, -0.03], [-0.03, -0.03, -1.22]]}]}, "structure": {"cell": {"a": 5.894}, "sites": [["Ba", "1a", 0, 0, 0], ["Sr", "3c", 0, 0.5, 0.5], ["F", "8g", 0.2574, 0.2574, 0.2574]], "relaxed_in": "r²SCAN", "starting_structure": "a calculated one from the Alexandria database"}, "ground_state": {"method": "r²SCAN", "program": "dft", "energy_above_hull_meV_per_atom": 14, "magnetic_order": "none"}, "run_times": {"this_property": ["HSE06 single point (12 atoms, 3×3×3 k-mesh): 7 s on 16 vCPUs (Intel Xeon).", "HSE06 DFPT permittivity and Born charges with their ground state (12 atoms, 3×3×3 k-mesh, further k-points of its own for the field's response): 25 s on 16 vCPUs (Intel Xeon).", "Together these used 8.5 vCPU-minutes."]}}